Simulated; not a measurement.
{"formula": "Ag3AuSe2", "space_group": "R32", "property": "relaxed structure and formation energy", "method": {"name": "r²SCAN", "program": "dft", "known_error": "On compounds other than oxides and halides in our tests, it missed measured formation enthalpies by 0.06 eV per atom and volumes by 1.6% on average. Its competing phases and elements may have used any of our builds. Put on one zero, their energies agreed within 0.13 meV per atom in nine of ten, but about one magnetic run in fifty ended in another state."}, "notes": ["A learned potential took the relaxation's first steps, and DFT finished it. No distortion of lower symmetry was looked for, except any that an order of spins or orbitals brings, so the crystal may be unstable against one.", "The values with spin–orbit coupling rest on a further run, with no atom moved. All the others leave it out.", "The hull is built from a list of measured and predicted phases of these elements, in the same method. Most of those were relaxed by a learned potential and then loosely by DFT, which in a few left the potential's cell as it was.", "In our tests the cohesive energies of 22 transition metals missed by 0.4 eV per atom on average, and a compound carries its elements' errors in proportion.", "The formation energy is relative to fcc Ag, fcc Au and trigonal Se.", "r²SCAN puts Cu's and Ag's filled d levels too high, so such a compound's gap is typically 0.6 to 1.1 eV too narrow, and can close."], "caution": "Some of these results are doubtful; see the notes after them.", "structure": {"cell": {"a": 7.378, "c": 8.516}, "sites": [["Ag", "9d", 0.7017, 0, 0], ["Au", "3b", 0, 0, 0.5], ["Se", "6c", 0, 0, 0.2092]], "relaxed_in": "r²SCAN", "before_relaxation": {"source": "a calculated one from the Alexandria database", "space_group": "R32", "cell": {"a": 7.455, "c": 8.567}, "sites": [["Ag", "9d", 0.7014, 0, 0], ["Au", "3b", 0, 0, 0.5], ["Se", "6c", 0, 0, 0.207]]}}, "values": {"formation_energy_eV_per_atom": -0.114, "energy_above_hull_meV_per_atom": 34, "cohesive_energy_eV_per_atom": 2.96, "band_gap_eV": 0.18, "gap_is_direct": false, "least_direct_gap_eV": 0.69, "density_g_per_cm3": 8.42, "volume_Å3_per_atom": 22.3, "magnetic_order": "none", "formation_energy_with_spin_orbit_eV_per_atom": -0.107, "band_gap_with_spin_orbit_eV": 0.12, "least_direct_gap_with_spin_orbit_eV": 0.69, "dimensions_of_bonding": 3, "is_polar": false, "nearest_neighbours_Å": {"Au–Se": 2.48, "Ag–Se": 2.8}, "neighbours": {"Ag": "4 Se (2 at 2.80 and 2 at 2.83 Å), 2 Ag at 2.87 Å and 2 Au at 2.96 Å", "Au": "2 Se at 2.48 Å (180° apart) and 6 Ag at 2.96 Å", "Se": "1 Au at 2.48 Å and 6 Ag (3 at 2.80 and 3 at 2.83 Å)"}, "lowest_mixture_of_other_formulas": [{"formula": "Ag2Se", "space_group": "P2_12_12_1", "share_of_atoms": 0.5, "formation_energy_eV_per_atom": -0.132, "structure_is_from": "the Materials Project"}, {"formula": "AgAuSe", "space_group": "C2/m", "share_of_atoms": 0.5, "formation_energy_eV_per_atom": -0.125, "structure_is_from": "Alexandria"}], "energy_above_that_mixture_meV_per_atom": 15}, "measured": ["Measured on Ag3AuSe2 (I4132): band gap 0.9 eV (powder, diffuse reflectance).", "Measured on Ag3AuSe2 (fischesserite, I4132): density 9.05 g/cm³ (calculated from X-ray cell).", "Measured on Ag3AuSe2 (fischesserite, I4132): density 9.1 g/cm³ (X-ray density).", "Measured on Ag3AuSe2 (I4132): formation enthalpy -77.17 kJ/mol (powder, 298.15 K, EMF of solid-state galvanic cells).", "Measured on Ag3AuSe2 (I4132): formation enthalpy -77 kJ/mol, or -0.133 eV per atom (at 298 K, by galvanic cell measurements).", "Measured on Ag3AuSe2 (I4132): volume 20.62 Å³/atom (diffraction).", "Measured on Ag3AuSe2 (I4132): volume 20.52 Å³/atom (diffraction)."], "notes_on_the_results": {"notes": ["With a gap as narrow as this crystal's, r²SCAN can put the wrong valley lowest, as it does in Ge.", "Through its 4 Se, Ag shares edges with 4 Ag, and corners with 12 Ag (Ag–Se–Ag 107 to 130°). That count leaves out Au.", "The crystal lies 34 meV per atom above another structure of this formula, a measured one (COD 9004898) in space group I4_132. That structure has a formation energy of −0.148 eV per atom and 21.0 Å³ per atom, and is listed with 24 atoms in its primitive cell. On its own mesh of k-points, that structure's gap is 0.4 eV in r²SCAN (a full calculation, which looks between those k-points, may find it up to 1 eV narrower, or closed).", "No moments survive from a start with parallel spins.", "The band gap is indirect, from a point near k = (0, 0, 0.72) to Γ. The least direct gap lies at Γ. Here k is in the reciprocal axes of the conventional cell."]}, "run_times": {"relaxation_and_ground_state": ["The learned potential PET-MAD, first guess at the structure, which DFT may not use (6 atoms): 13 s on 4 vCPUs (AMD EPYC).", "r²SCAN single point, 6 runs (6 atoms): from 6 s (108 k-points, light settings) to 16 s (432 k-points) on 4 vCPUs (AMD EPYC), summing to 70 s.", "r²SCAN relaxation (6 atoms, 128 k-points, 5 steps): 22 s on 4 vCPUs (AMD EPYC).", "r²SCAN single point with band energies, 3 runs (6 atoms, 196 k-points): from 11 s (bands at 10 k-points) to 21 s (bands at 111 k-points) on 4 vCPUs (AMD EPYC), summing to 44 s.", "r²SCAN+SOC single point with band energies (6 atoms, 108 k-points, bands at 10 k-points): 25 s on 4 vCPUs (AMD EPYC).", "Together these used 12 vCPU-minutes."]}}